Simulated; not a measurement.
{"formula": "C12H13CdNO6S2", "space_group": "P2_1", "property": "band gap", "method": {"name": "HSE06, without phonons or spin–orbit coupling, but for the values that name the coupling", "program": "dft", "known_error": "In our tests on crystals other than halides to which it gave 4 to 6 eV, HSE06 missed 14 measured band gaps by 0.4 eV on average, nearly always too narrow, and 28 edges of absorption by as much, either way."}, "values": {"band_gap_eV": 4.96, "gap_type": "direct", "valence_top_at": "Γ", "conduction_bottom_at": "Γ", "least_direct_gap_eV": 4.96, "band_gap_with_spin_orbit_eV": 4.96}, "structure": {"cell": {"a": 8.479, "b": 5.992, "c": 14.307, "beta": 95.03}, "sites": [["N", "2a", 0.1631, 0.006, 0.1842], ["H", "2a", 0.0254, 0.047, 0.9101], ["H", "2a", 0.0277, 0.3222, 0.9548], ["H", "2a", 0.1039, 0.1814, 0.612], ["H", "2a", 0.1245, 0.2795, 0.4988], ["H", "2a", 0.1443, 0.6775, 0.232], ["H", "2a", 0.1653, 0.9035, 0.7774], ["H", "2a", 0.1998, 0.0136, 0.531], ["H", "2a", 0.2333, 0.5867, 0.6383], ["H", "2a", 0.2383, 0.084, 0.1431], ["H", "2a", 0.264, 0.6826, 0.3927], ["H", "2a", 0.3408, 0.0361, 0.7492], ["H", "2a", 0.4811, 0.0128, 0.5489], ["H", "2a", 0.4904, 0.7562, 0.6995], ["Cd", "2a", 0.408, 0.3987, 0.9508], ["C", "2a", 0.0154, 0.2224, 0.8908], ["C", "2a", 0.1425, 0.767, 0.1653], ["C", "2a", 0.1843, 0.183, 0.5563], ["C", "2a", 0.2598, 0.0175, 0.804], ["C", "2a", 0.2824, 0.6714, 0.1167], ["C", "2a", 0.3394, 0.2872, 0.5903], ["C", "2a", 0.3438, 0.499, 0.6319], ["C", "2a", 0.3524, 0.9144, 0.8891], ["C", "2a", 0.3731, 0.9792, 0.3427], ["C", "2a", 0.3738, 0.7704, 0.3853], ["C", "2a", 0.4823, 0.1758, 0.5819], ["C", "2a", 0.4863, 0.5945, 0.6659], ["O", "2a", 0.0682, 1.0012, 0.3432], ["O", "2a", 0.2114, 0.3319, 0.2862], ["O", "2a", 0.2499, 0.5219, 0.0558], ["O", "2a", 0.357, 0.0124, 0.9682], ["O", "2a", 0.423, 0.736, 0.8757], ["O", "2a", 0.4164, 0.748, 0.1424], ["S", "2a", 0.1787, 0.2912, 0.821], ["S", "2a", 0.1934, 0.0936, 0.2938]], "relaxed_in": "r²SCAN+rVV10", "starting_structure": "a measured one from the Crystallography Open Database"}, "ground_state": {"method": "r²SCAN+rVV10", "program": "dft", "energy_above_hull_meV_per_atom": 220, "band_gap_eV": 4.05, "magnetic_order": "none"}, "notes_on_the_results": {"notes": ["Spin–orbit coupling doesn't change the gap in r²SCAN on this structure, and so is taken not to change HSE06's.", "The remaining notes are on the crystal's structure and ground state.", "Its volume ends 5% smaller than in the measured structure from which it began. The calculation leaves out thermal and zero-point expansion."]}, "run_times": {"this_property": ["HSE06 single point with band energies (70 atoms, 8 k-points, bands at 4 k-points): 35 s on 32 vCPUs (AMD EPYC).", "r²SCAN single point, 2 runs (70 atoms): 16 s (18 k-points) and 35 s (60 k-points) on 16 vCPUs (AMD EPYC).", "r²SCAN single point with band energies, 2 runs (70 atoms, 18 k-points): 19 s (bands at 5 k-points) and 43 s (bands at 42 k-points) on 16 vCPUs (AMD EPYC).", "r²SCAN+SOC single point with band energies (70 atoms, 18 k-points, with a search for the band edges over many further k-points): 4.4 min on 16 vCPUs (AMD EPYC).", "Together these used 2.0 vCPU-hours.", "Of these, the runs added for a study of the band edges with spin–orbit coupling (methods run: r²SCAN, r²SCAN+SOC) used 1.7 vCPU-hours.", "A calculation may also rest on runs that weren't added for it."]}}